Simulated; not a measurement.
{"formula": "Sc2AgZn2", "space_group": "P4/mbm", "property": "orbital make-up of the electronic states", "method": {"name": "r²SCAN, with Löwdin's projections of the states", "program": "our DFT code", "known_error": "In our tests on 61 crystals, our DFT code and VASP agreed within 0.05 eV on a centre and 1 point on a share nine times in ten, but another choice of orbitals often changes a share by 10 to 60% of itself, and typically moves a centre by 0.1 eV, or by 0.3 for an early metal's d and 0.7 for a metal's p."}, "notes": ["Our DFT code projects the states on free atoms' orbitals, made orthogonal by Löwdin's method, and our own script averages over energy, so counts and shares are approximate.", "A shell's centre is the mean energy of the middle 80% of its filled states, over all its element's atoms, and its marks are the means around their 10% and 90% points. Its count includes its share of the bonds, so a formally empty shell has one too.", "In our tests against measurement (in arXiv:1505.05245 and arXiv:2007.11150), r²SCAN put the d states of Zn and Cd 1.6 to 3.2 eV too high.", "Energies are from the Fermi level, and states are counted down to −12 eV, or −17 for Sc 3d and Zn 3d. A shell may have gaps between its marks, so its centre is a mean and needn't be a level. Weight in a distant band can pull a mark far out, and the centre too.", "Densities of states are of both spins, and are converged to about 5%, except beside narrow peaks and in dips. Those at the Fermi level are averaged over about 0.1 eV, so beside a steep edge they take in its tail.", "The rest of the states lies in shells that aren't named, such as most elements' outer s, or in no orbital, as between the atoms. Most metals' empty p shells aren't projected on, so their neighbours' counts and shares take in part of that weight.", "The d shell of Sc is wide enough to take in part of the neighbours' states, so its weight in the filled states and at the Fermi level can be too high."], "values": {"filled_shells": {"Sc 3d": {"electrons_per_atom": 2.1, "centre_eV": -1.43, "lower_mark_eV": -5.1, "upper_mark_eV": -0.1}, "Ag 4d": {"electrons_per_atom": 9.8, "centre_eV": -4.9, "lower_mark_eV": -5.5, "upper_mark_eV": -4.3}, "Zn 3d": {"electrons_per_atom": 9.9, "centre_eV": -7.36, "lower_mark_eV": -7.6, "upper_mark_eV": -7.1}}, "states_at_the_fermi_level_per_eV_per_atom": 0.78, "mean_states_per_eV_per_atom_in_ranges_from_the_fermi_level": {"−1.5 to 0 eV": 0.62, "−0.3 to 0 eV": 0.77, "0 to 0.3 eV": 0.72, "0 to 1.5 eV": 0.7}, "shares_at_the_fermi_level_percent": {"Sc 3d": 71, "Ag 4d": 1, "Zn 3d": 1, "the rest": 27}, "states_at_the_fermi_level_per_eV_per_atom_of_its_element": {"Sc 3d": 1.38, "Ag 4d": 0.053, "Zn 3d": 0.017}}, "structure": {"cell": {"a": 7.049, "c": 3.724}, "sites": [["Sc", "4g", 0.1686, 0.6686, 0], ["Ag", "2b", 0, 0, 0.5], ["Zn", "4h", 0.3711, 0.8711, 0.5]], "relaxed_in": "r²SCAN", "starting_structure": "a calculated one from the Alexandria database"}, "ground_state": {"method": "r²SCAN", "program": "our DFT code", "energy_above_hull_meV_per_atom": 68, "magnetic_order": "none"}, "notes_on_the_results": {"notes": ["Within 1.5 eV of the Fermi level the density of states, per eV and atom and averaged over about 0.1 eV, is highest (0.96) at −0.40 eV. Within 1.5 eV of the Fermi level it is lowest (0.37) at the lower end of that range."]}, "run_times": {"this_property": ["Our DFT code, r²SCAN single point with density of states (10 atoms, 250 k-points, 1,800-point k-mesh for the density of states): 21 s on 16 vCPUs (AMD EPYC)."]}}